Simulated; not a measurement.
{"formula": "Cs2AgF4", "space_group": "Cmce", "property": "electronic permittivity and Born charges", "method": {"name": "HSE06 perturbation theory, with the ions held, on the structure from r²SCAN, in its magnetic order", "program": "dft", "known_error": "In our tests of HSE06 on 15 magnetic insulators, beside four in which it gave no value or didn't finish, the electronic permittivity was typically 6% from the measured one, and no crystal's mean error was much over 10%, except in two compounds of Eu, whose values were 20 and 51% too high, but no tested crystal had a moment on a 4d or 5d metal."}, "notes": ["The indices and the reflectance, at normal incidence, hold well below the gap and above the vibrations, and the polarisability is by Clausius and Mossotti's relation. A single permittivity is a mean over directions, and the single index and the reflectance follow from the mean electronic permittivity. The principal indices are listed lowest first, and the birefringence is their spread.", "Tensors have x along a and y in the plane of a and b, and a Born tensor is that of the atom at its site's listed position, with a row for each direction of the field. An element's sites are numbered in the structure's order.", "The structure's stability wasn't tested in HSE06.", "The remaining notes are on the crystal's structure and ground state.", "r²SCAN can choose the wrong magnetic order, or give one to a crystal that really has none."], "caution": "Some of these results are doubtful; see the notes after them.", "structure": {"cell": {"a": 14.309, "b": 6.45, "c": 6.45}, "sites": [["Cs", "8d", 0.3571, 0, 0], ["Ag", "4a", 0, 0, 0], ["F", "8d", 0.1491, 0, 0], ["F", "8f", 0, 0.2307, 0.2307]], "relaxed_in": "r²SCAN", "starting_structure": "a calculated one from the Materials Project"}, "values": {"electronic_permittivity": 2.66, "refractive_index": 1.63, "principal_refractive_indices": [1.614, 1.639, 1.639], "birefringence": 0.025, "reflectance_below_the_gap": 0.057, "electronic_polarisability_Å3_per_formula_unit": 12.6, "electronic_permittivity_tensor": [[2.6, 0, 0], [0, 2.69, 0], [0, 0, 2.69]], "born_charges_e": [{"site": "Cs", "mean": 1.34, "tensor": [[1.41, 0, 0], [0, 1.31, -0.07], [0, 0.07, 1.31]]}, {"site": "Ag", "mean": 2.16, "tensor": [[2.16, 0, 0], [0, 2.16, 0.43], [0, 0.44, 2.16]]}, {"site": "F1", "mean": -1.19, "tensor": [[-1.71, 0, 0], [0, -0.93, 0.06], [0, 0.06, -0.93]]}, {"site": "F2", "mean": -1.23, "tensor": [[-0.77, 0, 0], [0, -1.46, -0.41], [0, -0.41, -1.46]]}]}, "ground_state": {"method": "r²SCAN", "program": "dft", "energy_above_hull_meV_per_atom": 0, "magnetic_order": "ferromagnetic", "kind_of_order_is_decided_in_this_method": false}, "notes_on_the_results": {"notes": ["Where the gap without exact exchange is narrow or closed, as it is here, HSE06's electronic permittivity can be far off.", "The remaining notes are on the crystal's structure and ground state.", "The magnetic order is undecided, since the lowest states are too close to rank with confidence.", "Without a U, the gap in r²SCAN of a compound with moments on an open d shell can be several times too narrow."]}, "run_times": {"this_property": ["HSE06 single point (14 atoms, 36 k-points, spin-polarised): 25 s on 16 vCPUs (AMD EPYC).", "HSE06 DFPT permittivity and Born charges with their ground state (14 atoms, 36 k-points, further k-points of its own for the field's response, spin-polarised): 6.2 min on 32 vCPUs (Intel Xeon).", "Together these used 3.4 vCPU-hours."]}}